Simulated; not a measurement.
{"formula": "Ca2PdAu6", "space_group": "P-3m1", "property": "Bader charges", "method": {"name": "r²SCAN, with Bader's analysis of the density", "program": "our DFT code", "known_error": "In our tests on over 100 crystals, our DFT code's and VASP's mean charges of an element differed by 0.01 e in the median, and by about 0.3 e at most, in perchlorates, where our DFT code's match a calculation with all the electrons."}, "notes": ["A Bader charge is not an oxidation state: in a salt it's usually smaller, and in an alloy it also counts how the atoms share the space.", "Our own script averages the atoms' charges, and gives any maximum of the density on a bond between two like atoms of a non-metal or metalloid to those atoms.", "Electrons between the atoms, as in an electride, count as an atom's unless the density has a maximum there.", "The values leave out spin–orbit coupling."], "values": {"mean_charges_e": {"Ca": 1.47, "Pd": -0.34, "Au": -0.43}, "mean_basin_volumes_Å3": {"Ca": 13.8, "Pd": 20.0, "Au": 22.6}}, "structure": {"cell": {"a": 5.639, "c": 6.638}, "sites": [["Ca", "2d", "1/3", "2/3", 0.1229], ["Pd", "1a", 0, 0, 0], ["Au", "6i", 0.1712, 0.8288, 0.6782]], "relaxed_in": "r²SCAN", "starting_structure": "a calculated one from the Alexandria database"}, "ground_state": {"method": "r²SCAN", "program": "our DFT code", "energy_above_hull_meV_per_atom": 29, "magnetic_order": "none"}, "run_times": {"this_property": ["Our DFT code, r²SCAN single point with Bader charges (9 atoms, 486 k-points): 22 s on 4 vCPUs (AMD EPYC)."]}}